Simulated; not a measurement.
{"formula": "Os2Si3", "space_group": "Pbcn", "property": "point defect", "of": {"defect": "As on Si's site", "site": ["Si", "8d", 0.1324, 0.3965, 0.397]}, "method": {"name": "HSE06 supercell at one k-point, with the atoms held where r²SCAN left them after a search in PBEsol, and corrected for its size", "program": "VASP 6.6.1, with our DFT code for the band gap and the permittivities, and pydefect 0.10.1 for the correction"}, "notes": ["This method can miss carriers that trap themselves on low-spin Co in its oxides, so it may miss one on Os here, and a shallow level may in truth be deep.", "Only the nearest neighbours are listed, so longer bonds may be left out.", "A shallow level's depth isn't the hybrid's own, since the model takes its mass and permittivity from the study in r²SCAN.", "The remaining notes are on the crystal's structure and ground state.", "In an intermetallic compound, boride, carbide or silicide of a transition metal, the gap in r²SCAN can be too wide as well as too narrow."], "caution": "The crystal's structure or ground state is in some doubt; see the notes after the results.", "structure": {"cell": {"a": 11.188, "b": 8.963, "c": 5.591}, "sites": [["Os", "4c", 0, 0.0374, 0.25], ["Os", "4c", 0, 0.577, 0.25], ["Os", "8d", 0.2449, 0.1871, 0.2377], ["Si", "8d", 0.0742, 0.2048, 0.9427], ["Si", "8d", 0.1324, 0.3965, 0.397], ["Si", "8d", 0.1804, 0.0636, 0.5895]], "relaxed_in": "r²SCAN", "starting_structure": "a calculated one from the Materials Project"}, "values": {"host_band_gap_eV": 1.42, "stable_charges": [1, 0], "transition_levels": [{"charges": "+1/0", "above_valence_band_eV": 1.42, "below_conduction_band_eV": 0.0, "kind": "shallow donor"}]}, "ground_state": {"method": "r²SCAN", "program": "our DFT code", "energy_above_hull_meV_per_atom": 0, "magnetic_order": "none"}, "notes_on_the_results": {"notes": ["Charges from +1 to −1 were calculated, in a supercell of 80 atoms whose images lie 10.6 Å apart. There, at one mean-value k-point, away from Γ, VASP relaxed 13 defect structures with PBEsol, and then, with r²SCAN, the best at each charge that the defect held. A relaxation stops, often at its first step in the second functional, once it is predicted to gain under 4 meV more in the first or 8 meV in the second, and that gain is counted. One that runs out of steps may have up to 50 meV left. The size correction (after Kumagai and Oba) uses a static permittivity of 43 to 65 by axis. Of three sites it is on the one that is lowest at a charge of +1, by 0.09 and 0.18 eV in PBEsol. Its other charges were started only there, and on another site its levels may differ.", "VASP then ran HSE06 on three of the defect's structures and on the perfect cell, with the atoms held. Those are the states that were stable in r²SCAN or might become so, and the hybrid hasn't tested any other charge. The valence-band top is the perfect cell's highest level, moved by r²SCAN's step from its k-point to the true top, and the gap of 1.4 eV is HSE06's by our DFT code. These values leave out spin–orbit coupling, which narrows the ground state's gap by 0.09 eV.", "As the Fermi level rises through the gap, the defect's charge goes from +1 to 0. (+1/0) is shallow: no deeper state of its electron was found, and a hydrogen-like model with a calculated band mass of 0.38 free-electron masses binds it by under 0.01 eV. No negative state was found to be stable in the gap (though the crossing (+1/−1) lies only 0.16 eV inside the conduction band).", "Counting from the valence-band top, the study from r²SCAN's energies, in the same gap, has (+1/0) shallow, under 0.01 eV from the conduction-band bottom by a hydrogen-like model.", "At a charge of +1, it has 4 Os at 2.36 to 2.49 Å and 2 Si at 2.79 to 2.84 Å, where Si had 4 Os at 2.34 to 2.48 Å and 2 Si at 2.73 to 2.79 Å.", "The remaining notes are on the crystal's structure and ground state.", "Learned potentials relaxed some other structures of this formula and put them higher, and DFT didn't calculate them, so one may still be lower."], "on_the_method": {"known_error": "Twenty donors' levels were 0.13 eV from measured ones on average, but the eight deeper than 0.1 eV were 0.3 off and the worst 1.2."}}, "run_times": {"this_property": ["Our DFT code, r²SCAN single point (40 atoms, 16 k-points): 29 s on 4 vCPUs (Intel Xeon).", "Our DFT code, HSE06 single point with band energies (40 atoms, 45 k-points, bands at 2 k-points): 3.7 min on 32 vCPUs (AMD EPYC).", "Our DFT code, r²SCAN single point with band energies (40 atoms, 32 k-points, bands at 4 k-points): 13 s on 16 vCPUs (Intel Xeon).", "Our DFT code, r²SCAN DFPT Γ-point phonons, permittivity and Born charges with their ground state (40 atoms, 54 k-points, 200-point k-mesh for the density and further k-points of its own for the field's response): 5.1 min on 16 vCPUs (AMD EPYC).", "pydefect, finite-size charge corrections, 15 runs: 2 to 3 s each on 4 vCPUs, summing to 38 s.", "Its runs, timed or not, include those on the perfect crystal, and the semilocal search for the defect's structures."]}}